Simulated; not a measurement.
{"formula": "NaBa3BiO6", "space_group": "R-3c", "property": "Seebeck coefficient against doping and temperature", "of": {"carriers": "holes"}, "method": {"name": "Boltzmann equation at a constant relaxation time, on HSE06's bands with spin–orbit coupling, as our own script fitted them to its levels and r²SCAN's", "program": "The DFT code and BoltzTraP2 26.3.1", "known_error": "In our only tests with gaps over 1 eV in r²SCAN, on three oxides and TiCoSb, whose gaps reach 2.2 eV, it fell short of all 14 measured coefficients, typically by a third."}, "notes": ["BoltzTraP2 interpolated the bands from 51 k-points that symmetry leaves distinct, and misses further points near the edges by about 4 meV.", "Each mass is that of one parabolic band with as many holes and the same conductivity or Seebeck coefficient.", "The values without an axis are for grains of all orientations side by side.", "While one sign of carrier conducts, the coefficient depends on how the relaxation time changes with energy, and not on its length. The second set of values has scattering in proportion to the density of states, which in doped crystals missed measurements by more, nearly always falling short, and sometimes had the wrong sign.", "Doping only moves the Fermi level in the static crystal's bands, which is crude at 10²¹ per cm³. Phonon drag and polarons are left out, and whether the crystal can be so doped or so heated isn't calculated.", "The remaining notes are on the crystal's structure and ground state.", "The gap in r²SCAN is typically 20 to 30% too narrow, by our tests."], "caution": "Some of these results are doubtful; see the notes after them.", "structure": {"cell": {"a": 10.432, "c": 12.121}, "sites": [["Na", "6a", 0, 0, 0.25], ["Ba", "18e", 0.3504, 0, 0.25], ["Bi", "6b", 0, 0, 0], ["O", "36f", 0.0214, 0.1753, 0.3972]], "relaxed_in": "r²SCAN", "starting_structure": "a calculated one from the Materials Project"}, "values": {"net_doping_per_cm3": [1e+18, 1e+19, 1e+20, 1e+21], "seebeck_coefficient_microvolt_per_K": {"300 K": [691, 492, 297, 123], "600 K": [785, 587, 389, 197], "900 K": [841, 643, 445, 250]}, "seebeck_coefficient_with_scattering_by_density_of_states_microvolt_per_K": {"300 K": [616, 418, 223, 46], "600 K": [719, 520, 322, 130], "900 K": [779, 580, 382, 187]}, "seebeck_coefficient_by_axis_microvolt_per_K": {"a": {"300 K": [696, 498, 303, 130], "600 K": [792, 594, 396, 204], "900 K": [848, 649, 451, 256]}, "c": {"300 K": [683, 485, 290, 113], "600 K": [774, 576, 378, 185], "900 K": [831, 633, 435, 240]}}, "conductivity_over_relaxation_time_1e18_per_ohm_m_s": {"300 K": [0.0081, 0.08, 0.77, 5.7], "600 K": [0.0038, 0.038, 0.37, 3.2], "900 K": [0.0023, 0.023, 0.23, 2.1]}, "conductivity_over_relaxation_time_by_axis_1e18_per_ohm_m_s": {"a": {"300 K": [0.0068, 0.068, 0.65, 4.9], "600 K": [0.0034, 0.033, 0.33, 2.9], "900 K": [0.0021, 0.021, 0.21, 2.0]}, "c": {"300 K": [0.011, 0.11, 1.0, 7.2], "600 K": [0.0046, 0.046, 0.45, 3.8], "900 K": [0.0027, 0.027, 0.26, 2.4]}}, "fermi_level_below_the_valence_band_top_eV": {"300 K": [-0.15, -0.09, -0.03, 0.04], "600 K": [-0.38, -0.26, -0.14, -0.01], "900 K": [-0.63, -0.45, -0.27, -0.08]}, "conductivity_mass_in_electron_masses": {"300 K": [3.5, 3.5, 3.6, 5.0], "600 K": [7.5, 7.5, 7.6, 8.9], "900 K": [12, 12, 12, 13]}, "seebeck_mass_in_electron_masses": {"300 K": [4.6, 4.6, 4.6, 4.6], "600 K": [4.8, 4.8, 4.8, 4.7], "900 K": [4.9, 4.9, 4.9, 4.9]}, "highest_power_factor_over_relaxation_time_1e10_W_per_m_K2_s": {"300 K": 9.7, "600 K": 12, "900 K": 13}, "doping_at_that_power_factor_per_cm3": {"300 K": 5e+20, "600 K": 1e+21, "900 K": 1e+21}, "seebeck_coefficient_at_that_power_factor_microvolt_per_K": {"300 K": 174, "600 K": 197, "900 K": 250}, "gap_of_these_bands_eV": 3.54}, "ground_state": {"method": "r²SCAN", "program": "dft", "energy_above_hull_meV_per_atom": 0, "magnetic_order": "none"}, "notes_on_the_results": {"notes": ["The bands are r²SCAN's, corrected by a fit to HSE06's own levels at 48 k-points. Near the edges the fit misses a point that is left out of it by about 14 meV, on average.", "The bands have a gap of 3.54 eV, against a gap of 2.57 eV in r²SCAN with spin–orbit coupling.", "Within 0.3 eV of their top, the valence bands have maxima at the zone-boundary point k = (0.5, 0.5, 0) (3 valleys), at the zone-boundary point k = (0.5, 0.5, 0) (3 valleys, 0.07 eV lower), at the zone-boundary point k = (0, 1, 0.5) (one valley, 0.16 eV lower), at a point near k = (0, 0.47, 0.38) (6 valleys, 0.21 eV lower) and further off at other points. Here k is in the reciprocal axes of the conventional cell. Near the valence band's top the fit misses one of HSE06's own levels by 56 meV, so a valley there may be only the fit's, and the holes' masses and coefficients may be well off. Valleys with a barrier of under 15 meV between them count as one.", "The highest power factor is sought among the dopings of 10¹⁷ to 10²¹ per cm³ that give the coefficient the carriers' own sign, and leave the Fermi level within 0.5 eV of the gap. At 600 and 900 K it is still rising at one of those limits."]}, "run_times": {"this_property": ["r²SCAN+SOC single point with band energies, 6 runs (22 atoms, 32 k-points): from 11 s (bands at 8 k-points) to 38 s (bands at 79 k-points) on 16 vCPUs, summing to 2.1 min.", "Gaussian-process model of a hybrid's correction to the bands, 4 runs: 1 to 2 s each on 4 vCPUs (AMD EPYC), summing to 6 s.", "HSE06+SOC single point with band energies, 7 runs (22 atoms, 3×3×3 k-mesh, bands at 6 k-points, light settings): 1.9 to 7.1 min each on 32 vCPUs, summing to 31 min.", "BoltzTraP2, band interpolation and Boltzmann transport (22 atoms, 26 bands, 51 irreducible k-points): 4 s on 4 vCPUs (AMD EPYC).", "BoltzTraP2, band interpolation and search for valleys (22 atoms, 26 bands, 51 irreducible k-points): 2 s on 4 vCPUs (AMD EPYC).", "Together these used 17 vCPU-hours."]}}